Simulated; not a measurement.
{"formula": "Ni4GeSb", "space_group": "Cmcm", "property": "Bader charges", "method": {"name": "r²SCAN, with Bader's analysis of the density", "program": "our DFT code", "known_error": "In our tests on over 100 crystals, our DFT code's and VASP's mean charges of an element differed by 0.01 e in the median, and by about 0.3 e at most, in perchlorates, where our DFT code's match a calculation with all the electrons."}, "notes": ["A Bader charge is not an oxidation state: in a salt it's usually smaller, and in an alloy it also counts how the atoms share the space.", "Our own script averages the atoms' charges, and gives any maximum of the density on a bond between two like atoms of a non-metal or metalloid to those atoms.", "Electrons between the atoms, as in an electride, count as an atom's unless the density has a maximum there.", "The values leave out spin–orbit coupling."], "values": {"mean_charges_e": {"Ni": -0.12, "Ge": 0.17, "Sb": 0.3}, "mean_basin_volumes_Å3": {"Ni": 11.5, "Ge": 15.1, "Sb": 17.1}}, "structure": {"cell": {"a": 3.693, "b": 16.599, "c": 5.108}, "sites": [["Ni", "4a", 0, 0, 0], ["Ni", "4c", 0, 0.4226, 0.25], ["Ni", "8f", 0, 0.1581, 0.5108], ["Ge", "4c", 0, 0.2753, 0.25], ["Sb", "4c", 0, 0.5823, 0.25]], "relaxed_in": "r²SCAN", "starting_structure": "a calculated one from the Alexandria database"}, "ground_state": {"method": "r²SCAN", "program": "our DFT code", "energy_above_hull_meV_per_atom": 87, "magnetic_order": "none"}, "run_times": {"this_property": ["Our DFT code, r²SCAN single point with Bader charges (12 atoms, 560 k-points): 1.7 min on 4 vCPUs (Intel Xeon)."]}}